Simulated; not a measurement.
{"formula": "CuAuO2", "space_group": "P6_3/mmc", "property": "Mössbauer parameters", "of": {"nucleus": "197Au"}, "method": {"name": "r²SCAN", "program": "dft", "known_error": "Those of linear gold(I) were 11 to 38% too small, and those of square-planar gold(III) up to 1.9 mm/s off, most of all where the measured one is near zero. These runs use the DFT code's usual PAW data, as the ground state did."}, "notes": ["The hyperfine field rests on the calculated magnetic order, leaves out its orbital and dipolar parts, which can be as large, and isn't given as a value. It has hardly been tested at this nucleus, and may be several times off.", "Spin–orbit coupling is left out, which can move the gradients at and beside Au. In our tests it moved some heavy elements' by next to nothing, and Bi's in Bi₂Se₃ by over half.", "The gradients are those of the magnetic state, whose order, uneven filling of the orbitals or slight distortion can give a site a gradient or an asymmetry that the structure's symmetry forbids.", "The remaining notes are on the crystal's structure and ground state.", "Without a U, r²SCAN can turn an insulating oxide or halide with moments into a metal.", "r²SCAN can give a metal moments that are too large, or that the real one lacks, and can choose the wrong order."], "caution": "The crystal's structure or ground state is in some doubt; see the notes after the results.", "structure": {"cell": {"a": 2.985, "c": 12.142}, "sites": [["Cu", "2a", 0, 0, 0], ["Au", "2c", "1/3", "2/3", 0.25], ["O", "4f", "1/3", "2/3", 0.0836]], "relaxed_in": "r²SCAN", "starting_structure": "a calculated one from the Alexandria database"}, "values": {"sites": {"Au": {"isomer_shift_mm_per_s": null, "quadrupole_splitting_mm_per_s": -2.51, "Vzz_1e21_V_per_m2": -23.7, "asymmetry": 0, "Vzz_axis": "along c (towards a neighbouring O)", "contact_hyperfine_field_T": null}}}, "ground_state": {"method": "r²SCAN", "program": "dft", "energy_above_hull_meV_per_atom": 0, "magnetic_order": "ferromagnetic", "kind_of_order_is_decided_in_this_method": false}, "notes_on_the_results": {"notes": ["The parameters are for atoms at rest. Velocities are for the γ ray of 77.3 keV. The splitting has the sign of eQVzz, for the ground level's tabulated quadrupole moment Q of +547 mb (Stone, IAEA, INDC(NDS)-0833, 2021).", "At Au the isomer shift comes out as +0.49 mm/s.", "At Au the calculation gives a contact hyperfine field of +15.5 T, counted as positive along the crystal's net spin moment.", "By Löwdin's projections in the DFT code, Au's d orbitals hold 9.43 electrons, and dxy + dx²−y² − (dxz + dyz)/2 − dz² is +0.42, with z along the axis of Vzz. These counts move charge from anions to cations, so they compare only between sites with like neighbours, and to about 0.03 electron. A positive imbalance makes Vzz more positive, but uneven p orbitals, which aren't counted, often outweigh it.", "The isomer shift is against a source in Pt, from the density at the nucleus by a straight line that is fitted to the measured shifts of 12 sites. It misses those by nearly a fifth of their range, so the shift isn't given as a value.", "The remaining notes are on the crystal's structure and ground state.", "The magnetic order is undecided, since the lowest states are too close to rank with confidence.", "A non-collinear magnetic order, of which none was calculated, is likely to be lower."]}, "run_times": {"this_property": ["r²SCAN single point with electric field gradients (8 atoms, 5,103 k-points, spin-polarised): 1.8 min on 4 vCPUs (Intel Xeon).", "r²SCAN single point with electric field gradients on a coarser k-mesh as a check (8 atoms, 2,646 k-points, spin-polarised): 1.9 min on 4 vCPUs (Intel Xeon).", "r²SCAN single point (8 atoms, 1,156 k-points, spin-polarised): 65 s on 4 vCPUs (Intel Xeon).", "Together these used 19 vCPU-minutes."]}}